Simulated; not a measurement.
{"material": "amorphous Al₀.₈Ti₀.₂O₁.₆ on monolayer MoSe₂", "family": "amorphous insulators on monolayer channels", "design": {"channel": "MoSe2", "host": "Al", "guest": "Ti", "share": 0.2, "nitrogen": 0}, "what": "one periodic stack of amorphous Al₀.₈Ti₀.₂O₁.₆ and monolayer MoSe₂, with two interfaces", "formula": "Al44Mo12Ti11H8O92Se24", "method": "A stack is periodic, with one perfect trigonal prismatic sheet of 12 formula units between the two faces of a film of the insulator. The film was melted and quenched alone by the learned potential PET-MAD, with every mass set to 25 u, and four hydrogens on each face, which extra anions balance (two H₂O in an oxide). Restraints kept it within 21 Å, the anions apart, and each hydrogen on an anion near its face. That potential, with D3's dispersion, laid the sheet on the film and set the stack's height. Then r²SCAN+rVV10 relaxed its atoms for up to about eight steps at Γ, and r²SCAN at one other k-point lined up the sheet and the film's middle by the potentials at their atoms. The insulator's edges are medians over 6 cells of the glass alone, which PET-MAD quenched and r²SCAN relaxed. They are from PBE0 with 1/ε∞ of exact exchange, in one snapshot of PET-MAD's zero-point and 300 K vibrations. The sheet is cut from the 2H crystal, as r²SCAN+rVV10 relaxes that. Its edges are the free sheet's in HSE06, each moved as spin–orbit coupling moves r²SCAN's. The code is our DFT code, but for the crystal, the spin–orbit shifts and the glass's ε∞, which are VASP's.", "check_against_measurements": {"summary": "This method failed its check, against 20 barriers for holes by photoemission on MoS₂ and WS₂ of one or more layers. A change of insulator was 1.31 eV off (root mean square), where 0.5 was allowed and predicting no change gives 1.28. The values were 1.0 eV off, and the worst, one each of TiO₂ and ZnO, 2.5 eV. Three changes of channel on silica were 0.95 eV off, against 0.57. Six conduction edges by internal photoemission were from 0.4 eV too low to 1.4 eV too high. These figures are from before hydrogen was tethered to the anions in the melt. The channel's gap, which the barrier for electrons subtracts, is unchecked, as are the density, the permittivity and the bonds.", "properties": {}}, "caveats": ["The barriers rest on the dipoles of the film's faces, which the potential and the assumed amount of hydrogen set, and the standard errors leave that out. The potential feels no long-range field, and nothing keeps a film unpolarised. So a stack's barriers are for the film's middle, between faces whose own can differ by 2 eV. An insulator that is grown on a sheet may meet it quite differently, and its screening of the sheet's gap isn't included.", "A stack has a gap if r²SCAN gives it over 0.3 eV at its one k-point. The others are averaged in, and the mean is unsound if they are the majority.", "By our own rule, a cell is partly crystallised if its cations' strongest Bragg peak is over half a perfect crystal's. Glassy ones have 0.15 to 0.4 of it, and some lie between.", "The hybrid's gaps of these glasses can miss those of real films by about 2 eV either way. Silica's is 9.9 eV against a measured 8.9 (Afanas'ev and Stesmans, 2000).", "The quick quench leaves defects in some films, such as molecules of water, or silicon with under four anions."], "this_stack": {"electron_barrier_ev": 1.278, "hole_barrier_ev": 3.232, "r2scan_gap_at_one_k_point_ev": 1.168}, "mean_of_all_stacks": {"electron_barrier_ev": 1.258, "hole_barrier_ev": 3.256, "percent_with_a_gap": 100.0}, "partly_crystallised": false, "strongest_bragg_peak_of_the_cations": 0.139, "closest_pair_across_without_hydrogen": {"atoms": "Se–O", "angstrom": 3.01}, "hydrogens_on_no_anion": 0, "oxygens_with_two_or_more_hydrogens": 0, "quench_ps": 14.4, "structure_from_learned_potential": {"lattice_angstrom": [[11.46, 0.0, 0.0], [-5.73, 9.924, 0.0], [0.0, 0.0, 24.893]], "sites_fractional": [["Mo", 0.1774, 0.6542, 0.0597], ["Se", 0.8424, 0.319, 0.9949], ["Se", 0.8449, 0.3217, 0.1268], ["Mo", 0.3442, 0.9889, 0.0601], ["Se", 0.011, 0.6551, 0.9936], ["Se", 0.0117, 0.6548, 0.1261], ["Mo", 0.1777, 0.1548, 0.0599], ["Se", 0.8458, 0.8223, 0.9937], ["Se", 0.8438, 0.8206, 0.1268], ["Mo", 0.3452, 0.4877, 0.0591], ["Se", 0.0108, 0.1543, 0.9936], ["Se", 0.0115, 0.1549, 0.1268], ["Mo", 0.5114, 0.8215, 0.06], ["Se", 0.1769, 0.4867, 0.9936], ["Se", 0.1797, 0.4881, 0.1251], ["Mo", 0.5107, 0.3216, 0.0593], ["Se", 0.1776, 0.988, 0.9935], ["Se", 0.1782, 0.989, 0.1268], ["Mo", 0.6784, 0.655, 0.0596], ["Se", 0.3436, 0.3205, 0.9927], ["Se", 0.3447, 0.3218, 0.1257], ["Mo", 0.8448, 0.9879, 0.0604], ["Se", 0.5119, 0.6555, 0.9929], ["Se", 0.5112, 0.6546, 0.1256], ["Mo", 0.6764, 0.1537, 0.061], ["Se", 0.3443, 0.8214, 0.9937], ["Se", 0.3443, 0.8217, 0.126], ["Mo", 0.8447, 0.4881, 0.0599], ["Se", 0.5114, 0.1544, 0.9934], ["Se", 0.51, 0.1561, 0.1264], ["Mo", 0.0117, 0.8219, 0.0604], ["Se", 0.6787, 0.4883, 0.993], ["Se", 0.6775, 0.4882, 0.1256], ["Mo", 0.011, 0.3204, 0.06], ["Se", 0.6784, 0.9887, 0.994], ["Se", 0.677, 0.9868, 0.1272], ["O", 0.0009, 0.0956, 0.4857], ["Al", 0.5631, 0.0563, 0.5138], ["O", 0.4544, 0.2752, 0.2503], ["Al", 0.0817, 0.5016, 0.8399], ["O", 0.4113, 0.1927, 0.4132], ["Al", 0.3309, 0.8377, 0.6907], ["Al", 0.8949, 0.8095, 0.7113], ["Al", 0.0956, 0.7654, 0.5538], ["O", 0.4336, 0.7351, 0.241], ["O", 0.3108, 0.4882, 0.4098], ["Al", 0.465, 0.1329, 0.2792], ["Al", 0.6154, 0.6898, 0.7624], ["O", 0.1397, 0.1433, 0.395], ["O", 0.3657, 0.846, 0.3309], ["O", 0.814, 0.8922, 0.544], ["O", 0.4571, 0.1323, 0.5262], ["O", 0.7374, 0.0819, 0.531], ["Al", 0.6649, 0.4672, 0.73], ["Al", 0.3823, 0.8484, 0.2573], ["O", 0.7431, 0.4042, 0.2469], ["O", 0.087, 0.5059, 0.4359], ["O", 0.1749, 0.9324, 0.4104], ["Al", 0.1062, 0.7699, 0.7674], ["Al", 0.957, 0.4038, 0.3885], ["Ti", 0.3849, 0.0527, 0.595], ["Al", 0.2849, 0.1639, 0.3608], ["O", 0.0016, 0.9497, 0.6675], ["O", 0.3106, 0.716, 0.6442], ["O", 0.0711, 0.5173, 0.2327], ["Al", 0.546, 0.5425, 0.4859], ["O", 0.1515, 0.7501, 0.7027], ["Al", 0.7725, 0.4839, 0.4771], ["O", 0.042, 0.6108, 0.7979], ["O", 0.3281, 0.1674, 0.6299], ["Ti", 0.3701, 0.6941, 0.3577], ["O", 0.2006, 0.7819, 0.2562], ["Al", 0.1481, 0.0181, 0.78], ["O", 0.8294, 0.627, 0.7022], ["O", 0.5777, 0.5412, 0.4153], ["Ti", 0.1465, 0.1563, 0.6551], ["Al", 0.455, 0.5995, 0.2543], ["O", 0.9398, 0.4645, 0.3257], ["O", 0.6125, 0.5433, 0.7746], ["O", 0.9827, 0.4562, 0.8961], ["O", 0.1236, 0.1103, 0.8274], ["Al", 0.4258, 0.2401, 0.4832], ["O", 0.406, 0.5649, 0.5946], ["O", 0.037, 0.6326, 0.6002], ["O", 0.9567, 0.8509, 0.455], ["O", 0.0451, 0.2273, 0.6936], ["O", 0.7556, 0.8282, 0.73], ["O", 0.7727, 0.4053, 0.7605], ["O", 0.5765, 0.8227, 0.6047], ["Al", 0.0282, 0.7563, 0.4217], ["Ti", 0.8655, 0.1842, 0.6737], ["O", 0.4022, 0.8591, 0.8582], ["Al", 0.099, 0.0208, 0.4458], ["O", 0.0897, 0.7293, 0.3566], ["O", 0.5237, 0.6814, 0.4963], ["O", 0.3929, 0.0099, 0.6773], ["Ti", 0.5925, 0.2153, 0.4065], ["O", 0.2868, 0.4022, 0.6963], ["O", 0.6811, 0.4796, 0.3288], ["O", 0.7809, 0.3311, 0.3946], ["Al", 0.9229, 0.9035, 0.6011], ["O", 0.2045, 0.5789, 0.3185], ["O", 0.381, 0.3364, 0.3376], ["O", 0.7854, 0.7638, 0.3587], ["O", 0.4921, 0.8768, 0.5118], ["O", 0.9645, 0.7993, 0.5606], ["O", 0.4211, 0.3828, 0.5053], ["Al", 0.5358, 0.8169, 0.4514], ["O", 0.3208, 0.052, 0.3223], ["O", 0.5723, 0.5549, 0.2357], ["O", 0.5816, 0.492, 0.6637], ["O", 0.5251, 0.6831, 0.6993], ["O", 0.0224, 0.3767, 0.7885], ["Al", 0.6701, 0.819, 0.6634], ["O", 0.1526, 0.3527, 0.5041], ["O", 0.5582, 0.811, 0.3792], ["O", 0.0425, 0.476, 0.698], ["O", 0.7602, 0.1826, 0.7251], ["O", 0.3967, 0.8399, 0.7563], ["O", 0.8768, 0.4442, 0.515], ["Al", 0.2417, 0.8904, 0.3528], ["O", 0.2399, 0.9298, 0.7957], ["Al", 0.6075, 0.4384, 0.2612], ["O", 0.846, 0.2679, 0.6179], ["O", 0.1059, 0.7287, 0.4843], ["O", 0.7211, 0.6008, 0.5073], ["O", 0.2325, 0.1198, 0.496], ["O", 0.0958, 0.4611, 0.6034], ["Al", 0.1523, 0.3901, 0.4349], ["Al", 0.3861, 0.1558, 0.6958], ["Al", 0.7596, 0.3757, 0.3215], ["O", 0.773, 0.7571, 0.6317], ["Al", 0.4354, 0.4823, 0.3739], ["Al", 0.667, 0.9976, 0.593], ["O", 0.5417, 0.1195, 0.8013], ["O", 0.6013, 0.2139, 0.3259], ["O", 0.0292, 0.2823, 0.2866], ["Al", 0.4521, 0.7262, 0.5543], ["Al", 0.3133, 0.2983, 0.2704], ["Ti", 0.4362, 0.5218, 0.6628], ["O", 0.7738, 0.472, 0.6075], ["Al", 0.0645, 0.6255, 0.2947], ["O", 0.5475, 0.0487, 0.5922], ["O", 0.4565, 0.6012, 0.3253], ["O", 0.7277, 0.9148, 0.4454], ["O", 0.0172, 0.287, 0.3923], ["O", 0.0084, 0.8508, 0.7655], ["O", 0.4638, 0.014, 0.2374], ["O", 0.2479, 0.5939, 0.8661], ["Al", 0.4081, 0.9633, 0.8041], ["O", 0.8579, 0.5971, 0.4214], ["Ti", 0.2244, 0.4612, 0.567], ["Al", 0.7493, 0.5922, 0.6379], ["O", 0.2742, 0.6279, 0.5292], ["O", 0.6176, 0.3382, 0.4649], ["O", 0.0492, 0.0759, 0.589], ["Al", 0.8453, 0.7752, 0.5092], ["O", 0.2132, 0.3004, 0.5975], ["Al", 0.1352, 0.6165, 0.6519], ["O", 0.3458, 0.7377, 0.428], ["Al", 0.7325, 0.6046, 0.3785], ["O", 0.5801, 0.0784, 0.4422], ["Al", 0.205, 0.6538, 0.47], ["O", 0.5457, 0.2793, 0.7188], ["Al", 0.1444, 0.4052, 0.7308], ["Al", 0.8259, 0.0148, 0.4975], ["Al", 0.7384, 0.8803, 0.3746], ["O", 0.2674, 0.5567, 0.7667], ["O", 0.5372, 0.7249, 0.8144], ["O", 0.2297, 0.1227, 0.7236], ["O", 0.9369, 0.6457, 0.2578], ["Ti", 0.0249, 0.1659, 0.336], ["Ti", 0.1488, 0.1941, 0.5319], ["Ti", 0.3754, 0.699, 0.8056], ["Ti", 0.903, 0.4407, 0.5848], ["Al", 0.9453, 0.4638, 0.7549], ["O", 0.245, 0.9004, 0.5775], ["Al", 0.1505, 0.4447, 0.2708], ["O", 0.8596, 0.0276, 0.342], ["O", 0.1699, 0.1575, 0.2951], ["O", 0.2943, 0.4357, 0.2469], ["O", 0.7728, 0.0052, 0.6479], ["Al", 0.6497, 0.2281, 0.7546], ["H", 0.9848, 0.4547, 0.2175], ["H", 0.153, 0.794, 0.2268], ["H", 0.9025, 0.6985, 0.2742], ["H", 0.8239, 0.5016, 0.2446], ["H", 0.0563, 0.0712, 0.8548], ["H", 0.8873, 0.4186, 0.8926], ["H", 0.4788, 0.8903, 0.8817], ["H", 0.2582, 0.6372, 0.9004]]}, "structure_after_r2scan": {"lattice_angstrom": [[11.46, 0.0, 0.0], [-5.73, 9.924, 0.0], [0.0, 0.0, 24.893]], "sites_fractional": [["Mo", 0.1263, 0.6011, 0.0574], ["Se", 0.7926, 0.2678, 0.9906], ["Se", 0.7935, 0.2686, 0.1238], ["Mo", 0.2939, 0.9367, 0.0569], ["Se", 0.9608, 0.6038, 0.9908], ["Se", 0.9595, 0.6013, 0.1239], ["Mo", 0.1271, 0.1024, 0.0573], ["Se", 0.7946, 0.7692, 0.9904], ["Se", 0.7933, 0.7691, 0.1245], ["Mo", 0.2946, 0.4356, 0.0573], ["Se", 0.9606, 0.1016, 0.9902], ["Se", 0.9599, 0.102, 0.124], ["Mo", 0.4608, 0.7692, 0.0572], ["Se", 0.1282, 0.4349, 0.9908], ["Se", 0.127, 0.4333, 0.1233], ["Mo", 0.4605, 0.2694, 0.0564], ["Se", 0.1264, 0.9356, 0.9906], ["Se", 0.1278, 0.9362, 0.1244], ["Mo", 0.6278, 0.6031, 0.0571], ["Se", 0.2931, 0.269, 0.9901], ["Se", 0.2945, 0.2688, 0.1241], ["Mo", 0.7936, 0.9354, 0.0571], ["Se", 0.4607, 0.6025, 0.9903], ["Se", 0.4611, 0.6032, 0.1237], ["Mo", 0.626, 0.102, 0.057], ["Se", 0.2928, 0.768, 0.991], ["Se", 0.294, 0.7695, 0.1238], ["Mo", 0.7939, 0.4356, 0.0568], ["Se", 0.4602, 0.1024, 0.9897], ["Se", 0.4604, 0.1042, 0.1233], ["Mo", 0.9604, 0.7693, 0.0578], ["Se", 0.6278, 0.4367, 0.9899], ["Se", 0.6272, 0.4356, 0.1232], ["Mo", 0.96, 0.2679, 0.0567], ["Se", 0.6266, 0.9355, 0.9903], ["Se", 0.627, 0.9362, 0.1241], ["O", 0.0131, 0.1076, 0.4858], ["Al", 0.5731, 0.0659, 0.5131], ["O", 0.4695, 0.2926, 0.2494], ["Al", 0.084, 0.5072, 0.8416], ["O", 0.4242, 0.209, 0.4142], ["Al", 0.3397, 0.8476, 0.6932], ["Al", 0.9048, 0.8192, 0.7126], ["Al", 0.1086, 0.7756, 0.5534], ["O", 0.4464, 0.7514, 0.2511], ["O", 0.321, 0.4744, 0.4176], ["Al", 0.479, 0.1512, 0.279], ["Al", 0.6227, 0.7004, 0.7624], ["O", 0.151, 0.1563, 0.3949], ["O", 0.3832, 0.8711, 0.3327], ["O", 0.8269, 0.9042, 0.5438], ["O", 0.4668, 0.1409, 0.5264], ["O", 0.7482, 0.0931, 0.5308], ["Al", 0.6737, 0.4776, 0.7302], ["Al", 0.3976, 0.8698, 0.2591], ["O", 0.7577, 0.4202, 0.2467], ["O", 0.1009, 0.5144, 0.4363], ["O", 0.1889, 0.9482, 0.4102], ["Al", 0.1153, 0.7809, 0.7693], ["Al", 0.9703, 0.4161, 0.3886], ["Ti", 0.3968, 0.0631, 0.5955], ["Al", 0.2981, 0.1797, 0.3613], ["O", 0.011, 0.9573, 0.6679], ["O", 0.3203, 0.7251, 0.6475], ["O", 0.0955, 0.5435, 0.234], ["Al", 0.5595, 0.5534, 0.4864], ["O", 0.1598, 0.7624, 0.7041], ["Al", 0.7863, 0.496, 0.4771], ["O", 0.0491, 0.6203, 0.7989], ["O", 0.335, 0.1735, 0.6311], ["Ti", 0.391, 0.7183, 0.3536], ["O", 0.2163, 0.806, 0.2601], ["Al", 0.1568, 0.0289, 0.782], ["O", 0.8396, 0.6378, 0.702], ["O", 0.5921, 0.5529, 0.4159], ["Ti", 0.1559, 0.1655, 0.656], ["Al", 0.4699, 0.6141, 0.2569], ["O", 0.9542, 0.4793, 0.3262], ["O", 0.6204, 0.5542, 0.7742], ["O", 0.973, 0.4458, 0.8938], ["O", 0.1335, 0.1251, 0.8275], ["Al", 0.439, 0.2532, 0.4847], ["O", 0.4189, 0.5764, 0.5944], ["O", 0.0486, 0.6442, 0.6006], ["O", 0.9716, 0.8643, 0.4558], ["O", 0.0558, 0.2372, 0.6943], ["O", 0.7646, 0.8373, 0.7297], ["O", 0.7814, 0.4153, 0.7602], ["O", 0.5878, 0.8342, 0.6039], ["Al", 0.0431, 0.7705, 0.4222], ["Ti", 0.8768, 0.1949, 0.674], ["O", 0.4119, 0.8711, 0.861], ["Al", 0.112, 0.0346, 0.4459], ["O", 0.1043, 0.7438, 0.3578], ["O", 0.5395, 0.694, 0.4956], ["O", 0.4047, 0.0201, 0.6788], ["Ti", 0.6048, 0.2295, 0.4065], ["O", 0.2971, 0.4176, 0.6972], ["O", 0.6965, 0.495, 0.3291], ["O", 0.7941, 0.3454, 0.395], ["Al", 0.9334, 0.9125, 0.6014], ["O", 0.2193, 0.5953, 0.3206], ["O", 0.3962, 0.3498, 0.3368], ["O", 0.8015, 0.7787, 0.3597], ["O", 0.5036, 0.8871, 0.51], ["O", 0.978, 0.8112, 0.5605], ["O", 0.4397, 0.396, 0.5096], ["Al", 0.5498, 0.828, 0.4497], ["O", 0.3338, 0.0702, 0.3219], ["O", 0.5903, 0.5756, 0.2379], ["O", 0.5924, 0.5015, 0.6637], ["O", 0.5344, 0.694, 0.6986], ["O", 0.0306, 0.3869, 0.7883], ["Al", 0.6803, 0.8288, 0.6629], ["O", 0.1571, 0.3608, 0.5074], ["O", 0.5765, 0.831, 0.3771], ["O", 0.0525, 0.4878, 0.6985], ["O", 0.7692, 0.1935, 0.7244], ["O", 0.4012, 0.8477, 0.7593], ["O", 0.892, 0.4581, 0.5154], ["Al", 0.2526, 0.9074, 0.3514], ["O", 0.2489, 0.9411, 0.7977], ["Al", 0.623, 0.4555, 0.2611], ["O", 0.8583, 0.2775, 0.6176], ["O", 0.1222, 0.7404, 0.4839], ["O", 0.7351, 0.6123, 0.5081], ["O", 0.2445, 0.1344, 0.4967], ["O", 0.108, 0.4734, 0.6046], ["Al", 0.1587, 0.392, 0.437], ["Al", 0.3943, 0.1641, 0.6971], ["Al", 0.774, 0.3907, 0.3212], ["O", 0.7818, 0.7663, 0.6307], ["Al", 0.4453, 0.4901, 0.3763], ["Al", 0.6794, 0.0094, 0.5929], ["O", 0.552, 0.1287, 0.8012], ["O", 0.6146, 0.2302, 0.3261], ["O", 0.0445, 0.3014, 0.2877], ["Al", 0.4667, 0.7376, 0.5526], ["Al", 0.3272, 0.3127, 0.2699], ["Ti", 0.447, 0.5321, 0.6627], ["O", 0.7854, 0.4813, 0.6082], ["Al", 0.0788, 0.6415, 0.2959], ["O", 0.5579, 0.0576, 0.5926], ["O", 0.4648, 0.6095, 0.3285], ["O", 0.7423, 0.9276, 0.445], ["O", 0.0238, 0.2943, 0.3934], ["O", 0.0172, 0.8617, 0.7671], ["O", 0.4805, 0.0327, 0.238], ["O", 0.2483, 0.6059, 0.8686], ["Al", 0.4171, 0.9737, 0.8069], ["O", 0.8721, 0.6112, 0.4222], ["Ti", 0.2362, 0.4727, 0.5682], ["Al", 0.7596, 0.6022, 0.6375], ["O", 0.2875, 0.639, 0.5293], ["O", 0.6314, 0.3493, 0.4661], ["O", 0.0561, 0.0871, 0.5903], ["Al", 0.8582, 0.787, 0.5092], ["O", 0.225, 0.3111, 0.5993], ["Al", 0.1453, 0.6284, 0.653], ["O", 0.3614, 0.7417, 0.4262], ["Al", 0.7469, 0.6188, 0.3789], ["O", 0.5915, 0.0913, 0.4417], ["Al", 0.2204, 0.6635, 0.4689], ["O", 0.5539, 0.2895, 0.7191], ["Al", 0.1543, 0.4173, 0.7321], ["Al", 0.8381, 0.0269, 0.4975], ["Al", 0.7557, 0.8965, 0.3741], ["O", 0.2768, 0.5669, 0.7691], ["O", 0.545, 0.7355, 0.8147], ["O", 0.2383, 0.1323, 0.7249], ["O", 0.9539, 0.6634, 0.2585], ["Ti", 0.0385, 0.1808, 0.3353], ["Ti", 0.1578, 0.204, 0.5338], ["Ti", 0.3818, 0.7081, 0.8089], ["Ti", 0.9154, 0.4519, 0.5852], ["Al", 0.9542, 0.475, 0.7552], ["O", 0.2579, 0.9101, 0.5778], ["Al", 0.167, 0.4631, 0.2716], ["O", 0.8732, 0.0416, 0.3397], ["O", 0.1823, 0.1732, 0.2949], ["O", 0.3098, 0.4525, 0.2479], ["O", 0.7838, 0.0157, 0.6481], ["Al", 0.6584, 0.2382, 0.7544], ["H", 0.0143, 0.49, 0.2137], ["H", 0.1675, 0.8183, 0.2311], ["H", 0.9185, 0.7164, 0.2739], ["H", 0.8385, 0.5159, 0.2438], ["H", 0.0817, 0.0949, 0.8598], ["H", 0.8798, 0.38, 0.8889], ["H", 0.4821, 0.9017, 0.8876], ["H", 0.2596, 0.6534, 0.9021]]}, "definitions": "The barrier for holes is the channel's valence edge less the insulator's, and that for electrons is the insulator's conduction edge less the channel's. By our own rule, the glass's valence edge passes over one filled level for every 20 anions, which in oxides usually puts it 0.2 to 0.7 eV under the highest, and with nitrogen can put it further. Its conduction edge passes over up to as many empty levels that are spread over fewer than ten atoms.", "run_times": ["r²SCAN and HSE06 on the channel in our DFT code, 2 runs (3 to 12 atoms): 10 to 58 s each on 16 vCPUs (AMD EPYC).", "melt, quench and vibrations of the glass with PET-MAD, 6 runs (117 atoms): 1,139 to 1,204 s each on 4 vCPUs (Intel Xeon).", "r²SCAN relaxation of the glass in our DFT code, 6 runs (117 atoms): 172 to 680 s each on 16 vCPUs (AMD EPYC, Intel Xeon).", "levels of the glass in our DFT code, once with HSE06 and twice with dielectric-dependent PBE0, 6 runs (117 atoms): 210 to 465 s each on 16 vCPUs (AMD EPYC).", "melt and quench of the film with PET-MAD, 16 runs (155 atoms): 1,010 to 2,825 s each on 4 vCPUs (AMD EPYC, Intel Xeon).", "relaxation of the sheet on the film with PET-MAD and D3, 16 runs (191 atoms): 685 to 983 s each on 4 vCPUs (AMD EPYC).", "r²SCAN+rVV10 relaxation of the stack in our DFT code, 16 runs (191 atoms): 87 to 249 s each on 16 vCPUs (AMD EPYC, Intel Xeon)."]}